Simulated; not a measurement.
{"formula": "MnTaMoO6", "space_group": "P4_2nm", "property": "orbital make-up of the electronic states", "method": {"name": "r²SCAN+U (U = 1.7 eV on Mn and 2.7 eV on Mo), with Löwdin's projections of the states", "program": "our DFT code", "known_error": "In our tests on eleven compounds of Cr to Ni, VASP's U, which acts on other orbitals than our DFT code's, gave the d states 1 to 9 points more of the valence edge, in one made the lowest empty state another band's, and moved the d states' centre up by up to 0.4 eV and the anion's p down by up to 0.6 in the five where those were compared, while another choice of orbitals often changes a share by 10 to 60% of itself."}, "notes": ["Our DFT code projects the states on free atoms' orbitals, made orthogonal by Löwdin's method, and our own script averages over energy, so counts and shares are approximate.", "A shell's centre is the mean energy of the middle 80% of its filled states, over all its element's atoms, and its marks are the means around their 10% and 90% points. Its count includes its share of the bonds, so a formally empty shell has one too.", "What a shell has below the lowest energy that is counted, as in the 2s bands of N, O and F, is left out, so its count can be short.", "Energies are from the valence-band top, and states are counted down to −12 eV. A shell may have gaps between its marks, so its centre is a mean and needn't be a level. Weight in a distant band can pull a mark far out, and the centre too.", "The U lowers the filled states of the shell that it acts on and raises the empty ones, so these figures depend on its size.", "The shares of the highest filled and the lowest empty state are means over any states that are degenerate with them. Those within 0.3 eV can differ, since a flatter band nearby can outweigh that state.", "The rest of the states lies in shells that aren't named, such as most elements' outer s, or in no orbital, as between the atoms. Most metals' empty p shells aren't projected on, so their neighbours' counts and shares take in part of that weight.", "These states are calculated without spin–orbit coupling, which would split Ta 5d.", "The remaining notes are on the crystal's structure and ground state.", "The gap in r²SCAN+U may be too narrow, but a U on Mo or W can also open a gap in a crystal that is really a metal.", "r²SCAN+U can choose the wrong magnetic order, or give one to a crystal that really has none."], "caution": "The crystal's structure or ground state is in some doubt; see the notes after the results.", "values": {"filled_shells": {"Mn 3d": {"electrons_per_atom": 5.1, "centre_eV": -2.71, "lower_mark_eV": -5.5, "upper_mark_eV": -0.5}, "Ta 5d": {"electrons_per_atom": 2.3, "centre_eV": -5.37, "lower_mark_eV": -7.0, "upper_mark_eV": -2.7}, "Mo 4d": {"electrons_per_atom": 3.5, "centre_eV": -4.81, "lower_mark_eV": -7.1, "upper_mark_eV": -0.8}, "O 2p": {"electrons_per_atom": 4.9, "centre_eV": -4.16, "lower_mark_eV": -6.5, "upper_mark_eV": -2.0}}, "shares_within_0.3_eV_of_the_valence_band_top_percent": {"Mn 3d": 50, "O 2p": 35, "Mo 4d": 6, "Ta 5d": 3, "the rest": 6}, "shares_within_0.3_eV_of_the_conduction_band_bottom_percent": {"Mo 4d": 56, "O 2p": 25, "Ta 5d": 12, "Mn 3d": 4, "the rest": 4}, "shares_of_the_highest_filled_state_percent": {"Mn 3d": 52, "O 2p": 36, "Mo 4d": 3, "Ta 5d": 2, "the rest": 6}, "shares_of_the_lowest_empty_state_percent": {"Mo 4d": 54, "O 2p": 21, "Ta 5d": 17, "Mn 3d": 5, "the rest": 3}}, "structure": {"cell": {"a": 4.704, "c": 9.413}, "sites": [["Mn", "2a", 0, 0, 0], ["Ta", "2a", 0, 0, 0.3401], ["Mo", "2a", 0, 0, 0.6674], ["O", "4c", 0.1888, 0.1888, 0.4999], ["O", "4c", 0.2076, 0.2076, 0.8238], ["O", "4c", 0.2142, 0.2142, 0.1812]], "relaxed_in": "r²SCAN+U (U = 1.7 eV on Mn and 2.7 eV on Mo)", "starting_structure": "a calculated one from the Alexandria database"}, "ground_state": {"method": "r²SCAN+U", "program": "our DFT code", "energy_above_hull_meV_per_atom": 41, "magnetic_order": "antiferromagnetic"}, "notes_on_the_results": {"notes": ["The remaining notes are on the crystal's structure and ground state.", "The electrons with a U may settle in several states, and this is the lowest that a search found in this cell."]}, "run_times": {"this_property": ["Our DFT code, r²SCAN+U single point with density of states (36 atoms, 5×5×5 k-mesh, 9×9×9 k-mesh for the density of states, spin-polarised): 2.7 min on 16 vCPUs (AMD EPYC)."]}}